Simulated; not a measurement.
{"material": "amorphous Zr₀.₆Y₀.₄O₁.₈ on 4H-SiC", "family": "amorphous insulators on GaN and silicon carbide", "design": {"channel": "4H-SiC", "host": "Zr", "guest": "Y", "share": 0.4, "nitrogen": 0}, "what": "one cell of amorphous Zr₀.₆Y₀.₄O₁.₈", "formula": "Y14Zr21O63", "method": "Quenched from the melt with the learned potential PET-MAD, which also gave the vibrations, and relaxed with its cell in r²SCAN (our DFT code). The gap with vibrations is from one snapshot, so its difference from the gap at rest is noisy. A gap is at Γ. It passes over one filled level for every 20 anions, and up to as many empty ones that are spread over fewer than ten atoms. The optical permittivity is from r²SCAN in VASP.", "check_against_measurements": {"summary": "Barriers for holes were compared with 18 photoemission values from three groups, mostly of simple oxides on GaN. A change of insulator within one group's values was 0.63 eV off, against 1.03 eV for predicting no change, but among the metal oxides alone it was hardly better than predicting no change. Barriers for electrons failed the same check (1.6 eV off, no better than no change), and oxynitrides, the interface's own dipole and the other properties are unchecked.", "properties": {"barrier for holes": {"bar": "missed, with an error in a change of 0.63 eV, where 0.5 was allowed and predicting no change gives 1.03", "least_change_taken_as_resolved": "0.65 eV"}}, "failed": {"barrier for electrons": "an error in a change of 1.63 eV, against a bar of 0.50 and 1.60 for predicting no change"}}, "known_limit": "Against 12 measured cases on GaN and SiC, ten of this method's conduction edges were within about 0.8 eV, as often high as low. MgO's was about 3 eV too low, and that of an oxide of Al and Ti 1.5 eV too high. So a change in the barrier for electrons between insulators was no better than predicting none.", "caveats": ["By our own rule, a cell is partly crystallised if its cations' strongest Bragg peak is over half a perfect crystal's. Glassy ones have 0.15 to 0.4 of it, and some lie between.", "The hybrid's gaps of these glasses can miss those of real films by about 2 eV either way. Silica's is 9.9 eV against a measured 8.9 (Afanas'ev and Stesmans, 2000), and MgO's barriers on GaN are 2.3 eV for holes and 0.1 for electrons, against a measured 1.2 and 2.8 (Supardan and colleagues, 2019)."], "quench_ps": 14.1, "partly_crystallised": false, "density_g_cm3": 5.1, "optical_permittivity_zz": 4.217, "gap_ev": {"r2scan": 4.285, "hse06": 5.34, "dielectric_dependent_pbe0": 5.978, "dielectric_dependent_pbe0_with_vibrations": 5.785}, "cations": {"Y": {"anions_around": 6.857, "median_bond_angstrom": 2.308}, "Zr": {"anions_around": 6.095, "median_bond_angstrom": 2.107}}, "largest_force_left_ev_angstrom": 0.028, "structure_from_learned_potential": {"lattice_angstrom": [[11.059, 0.0, 0.0], [0.0, 11.059, 0.0], [0.0, 0.0, 11.059]], "sites_fractional": [["O", 0.0197, 0.387, 0.3857], ["Y", 0.1923, 0.2827, 0.5387], ["Y", 0.7754, 0.8129, 0.4365], ["O", 0.3329, 0.6563, 0.4782], ["Zr", 0.694, 0.1045, 0.41], ["Zr", 0.9899, 0.0724, 0.5929], ["O", 0.9988, 0.0469, 0.2531], ["O", 0.259, 0.7185, 0.0173], ["Zr", 0.6436, 0.4574, 0.9463], ["O", 0.3654, 0.1732, 0.5382], ["O", 0.3406, 0.3608, 0.6853], ["O", 0.0939, 0.9271, 0.666], ["O", 0.46, 0.1094, 0.7497], ["O", 0.6077, 0.7131, 0.4724], ["Zr", 0.0464, 0.217, 0.2655], ["Zr", 0.161, 0.1727, 0.8858], ["O", 0.6099, 0.3549, 0.1028], ["O", 0.297, 0.9379, 0.4514], ["O", 0.8269, 0.682, 0.577], ["Y", 0.9348, 0.9697, 0.8824], ["O", 0.6628, 0.7729, 0.151], ["Zr", 0.5082, 0.2791, 0.6386], ["O", 0.1663, 0.1486, 0.7061], ["O", 0.3369, 0.1837, 0.97], ["O", 0.9656, 0.7819, 0.0123], ["O", 0.7807, 0.3215, 0.9395], ["O", 0.7758, 0.4282, 0.6036], ["O", 0.5217, 0.0101, 0.3551], ["O", 0.3402, 0.4245, 0.0938], ["Zr", 0.9881, 0.7743, 0.6346], ["O", 0.8265, 0.0165, 0.0322], ["Zr", 0.5615, 0.9157, 0.1872], ["O", 0.9121, 0.2924, 0.1577], ["Zr", 0.7272, 0.6124, 0.2106], ["O", 0.1606, 0.3685, 0.8834], ["O", 0.9366, 0.4487, 0.8296], ["O", 0.6029, 0.9335, 0.8501], ["Zr", 0.3659, 0.101, 0.3687], ["Y", 0.8838, 0.6437, 0.8853], ["O", 0.1177, 0.0116, 0.9541], ["O", 0.1271, 0.252, 0.0959], ["Zr", 0.6133, 0.006, 0.6887], ["Y", 0.1101, 0.9168, 0.3799], ["O", 0.8574, 0.1821, 0.4795], ["Zr", 0.3709, 0.5457, 0.6241], ["Zr", 0.0947, 0.4665, 0.7403], ["O", 0.207, 0.5963, 0.228], ["Y", 0.8355, 0.282, 0.7487], ["O", 0.2877, 0.0572, 0.2075], ["O", 0.4383, 0.7949, 0.2716], ["Zr", 0.6684, 0.5887, 0.6253], ["Zr", 0.3086, 0.2602, 0.1465], ["O", 0.0112, 0.3217, 0.6353], ["O", 0.7534, 0.4637, 0.3389], ["O", 0.1868, 0.4854, 0.5714], ["O", 0.1099, 0.1166, 0.4556], ["Zr", 0.4707, 0.0341, 0.927], ["Y", 0.4154, 0.736, 0.8657], ["O", 0.488, 0.5764, 0.9713], ["Zr", 0.4442, 0.7983, 0.4556], ["O", 0.5527, 0.5419, 0.2503], ["O", 0.9369, 0.9244, 0.4964], ["Zr", 0.5907, 0.36, 0.2866], ["O", 0.5426, 0.3648, 0.8222], ["Y", 0.8921, 0.8957, 0.1672], ["O", 0.0459, 0.6408, 0.7443], ["Zr", 0.853, 0.3645, 0.4548], ["Y", 0.2436, 0.9215, 0.0697], ["O", 0.4476, 0.2445, 0.2685], ["Y", 0.361, 0.4185, 0.893], ["Y", 0.3966, 0.6163, 0.1563], ["Y", 0.7415, 0.1881, 0.0859], ["O", 0.872, 0.0804, 0.7267], ["O", 0.5698, 0.0738, 0.0794], ["O", 0.076, 0.7356, 0.4711], ["O", 0.4749, 0.9091, 0.6083], ["Y", 0.3003, 0.9998, 0.6586], ["O", 0.497, 0.6646, 0.6928], ["O", 0.5895, 0.2524, 0.4622], ["Zr", 0.1044, 0.6766, 0.0978], ["O", 0.9829, 0.2056, 0.8932], ["O", 0.8784, 0.8151, 0.7766], ["O", 0.7208, 0.2265, 0.2764], ["O", 0.7026, 0.9702, 0.5359], ["Y", 0.1368, 0.5709, 0.4039], ["O", 0.2917, 0.5774, 0.7896], ["O", 0.4443, 0.8805, 0.0416], ["O", 0.8618, 0.7158, 0.2795], ["O", 0.7688, 0.5621, 0.0456], ["O", 0.736, 0.964, 0.2853], ["O", 0.6625, 0.186, 0.682], ["O", 0.2246, 0.2663, 0.3202], ["Zr", 0.978, 0.3587, 0.0012], ["O", 0.018, 0.5347, 0.0335], ["O", 0.5293, 0.4606, 0.5738], ["O", 0.332, 0.9264, 0.8487], ["O", 0.1082, 0.8355, 0.1985], ["O", 0.7076, 0.5747, 0.8038]]}, "structure_after_r2scan": {"lattice_angstrom": [[11.273, -0.053, -0.321], [-0.053, 10.729, 0.086], [-0.321, 0.086, 11.231]], "sites_fractional": [["O", 0.033, 0.3867, 0.3874], ["Y", 0.1869, 0.2855, 0.5362], ["Y", 0.7638, 0.8018, 0.4316], ["O", 0.3287, 0.6638, 0.4793], ["Zr", 0.6955, 0.0928, 0.4137], ["Zr", 0.9827, 0.0731, 0.5914], ["O", 0.0073, 0.0416, 0.2511], ["O", 0.2568, 0.7172, 0.024], ["Zr", 0.6495, 0.4677, 0.9406], ["O", 0.3536, 0.1773, 0.542], ["O", 0.3439, 0.3602, 0.688], ["O", 0.1041, 0.9228, 0.6289], ["O", 0.4591, 0.1101, 0.7471], ["O", 0.5956, 0.7145, 0.4796], ["Zr", 0.049, 0.2199, 0.271], ["Zr", 0.1641, 0.1697, 0.8776], ["O", 0.636, 0.384, 0.1131], ["O", 0.2953, 0.9526, 0.4381], ["O", 0.8225, 0.6764, 0.5781], ["Y", 0.9391, 0.976, 0.896], ["O", 0.6403, 0.7649, 0.1587], ["Zr", 0.5044, 0.275, 0.6441], ["O", 0.1573, 0.1488, 0.7], ["O", 0.3359, 0.1866, 0.964], ["O", 0.969, 0.7884, 0.0191], ["O", 0.7846, 0.3224, 0.9407], ["O", 0.7649, 0.4225, 0.6036], ["O", 0.5246, 0.99, 0.3586], ["O", 0.3474, 0.4212, 0.0838], ["Zr", 0.9819, 0.7734, 0.6304], ["O", 0.828, 0.0197, 0.0352], ["Zr", 0.5519, 0.9178, 0.1849], ["O", 0.9127, 0.2899, 0.1589], ["Zr", 0.7249, 0.6034, 0.1999], ["O", 0.1686, 0.3667, 0.8775], ["O", 0.9443, 0.4469, 0.8293], ["O", 0.5837, 0.9162, 0.8456], ["Zr", 0.3942, 0.1218, 0.3771], ["Y", 0.8923, 0.6459, 0.8846], ["O", 0.1286, 0.0086, 0.9614], ["O", 0.1258, 0.2574, 0.1016], ["Zr", 0.6071, 0.9968, 0.6889], ["Y", 0.1046, 0.9171, 0.3951], ["O", 0.8463, 0.1916, 0.4855], ["Zr", 0.3707, 0.5478, 0.6268], ["Zr", 0.0976, 0.4718, 0.7403], ["O", 0.215, 0.5795, 0.2271], ["Y", 0.8319, 0.2832, 0.752], ["O", 0.3364, 0.0653, 0.1982], ["O", 0.42, 0.7963, 0.2601], ["Zr", 0.662, 0.5855, 0.6246], ["Zr", 0.3042, 0.2561, 0.1449], ["O", 0.0014, 0.3386, 0.6273], ["O", 0.7631, 0.4617, 0.3469], ["O", 0.1863, 0.4903, 0.5745], ["O", 0.0823, 0.1315, 0.4544], ["Zr", 0.4637, 0.0346, 0.9203], ["Y", 0.4205, 0.7411, 0.8622], ["O", 0.4953, 0.5767, 0.9698], ["Zr", 0.439, 0.8091, 0.4427], ["O", 0.5557, 0.5469, 0.2597], ["O", 0.9201, 0.9252, 0.4927], ["Zr", 0.5984, 0.3651, 0.2893], ["O", 0.5457, 0.3634, 0.8244], ["Y", 0.8921, 0.8919, 0.1717], ["O", 0.0496, 0.6469, 0.7477], ["Zr", 0.8723, 0.376, 0.4733], ["Y", 0.2503, 0.9194, 0.0934], ["O", 0.4441, 0.2738, 0.2696], ["Y", 0.3681, 0.4141, 0.8915], ["Y", 0.3997, 0.6115, 0.1517], ["Y", 0.7407, 0.191, 0.0909], ["O", 0.8814, 0.0828, 0.7265], ["O", 0.5725, 0.0747, 0.0697], ["O", 0.0584, 0.7275, 0.4701], ["O", 0.4669, 0.9112, 0.6017], ["Y", 0.2971, 0.0003, 0.6488], ["O", 0.5019, 0.6586, 0.7], ["O", 0.5617, 0.2104, 0.4641], ["Zr", 0.1111, 0.6726, 0.1033], ["O", 0.9892, 0.2009, 0.8938], ["O", 0.8915, 0.8237, 0.7741], ["O", 0.7055, 0.216, 0.2772], ["O", 0.6988, 0.959, 0.5454], ["Y", 0.1472, 0.5785, 0.4017], ["O", 0.2955, 0.5811, 0.7864], ["O", 0.4371, 0.8811, 0.0352], ["O", 0.8502, 0.7132, 0.2768], ["O", 0.7733, 0.5824, 0.035], ["O", 0.7336, 0.9599, 0.286], ["O", 0.6603, 0.1817, 0.692], ["O", 0.2311, 0.2457, 0.3213], ["Zr", 0.9791, 0.3526, 0.0028], ["O", 0.0182, 0.5328, 0.0328], ["O", 0.522, 0.4562, 0.5695], ["O", 0.3289, 0.9272, 0.8334], ["O", 0.1174, 0.8245, 0.2168], ["O", 0.7158, 0.574, 0.8004]]}, "run_times": ["r²SCAN and HSE06 on the channel's crystal in our DFT code (8 atoms): 8 s on 16 vCPUs (Intel Xeon).", "melt, quench and vibrations of the glass with PET-MAD, 6 runs (98 atoms): 1,517 to 1,562 s each on 4 vCPUs (AMD EPYC).", "r²SCAN relaxation of the glass in our DFT code, 6 runs (98 atoms): 111 to 409 s each on 16 vCPUs (AMD EPYC).", "levels of the glass in our DFT code, once with HSE06 and twice with dielectric-dependent PBE0, 6 runs (98 atoms): 197 to 481 s each on 16 vCPUs (AMD EPYC, Intel Xeon).", "melt and quench of the insulator on the channel with PET-MAD, 10 runs (278 atoms): 1,093 to 1,462 s each on 16 vCPUs (AMD EPYC).", "r²SCAN relaxation of the stack in our DFT code, 10 runs (374 atoms): 188 to 637 s each on 16 vCPUs (AMD EPYC, Intel Xeon)."]}